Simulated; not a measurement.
{"formula": "PdAsSe", "space_group": "P2_13", "property": "surface energy and work function", "of": {"face": "(1 1 0)", "termination": "Se, with Pd2AsSe at 1.00 Å beneath it as cut"}, "method": {"name": "r²SCAN on a slab", "program": "dft", "known_error": "In our r²SCAN tests, work functions were 0.2 eV too low on average and up to 0.7 (37 faces of 16 crystals), and five elements' mean surface energies within 21% of measurement; compounds' are untested."}, "notes": ["The surface stress is rough: in our test on one face of a metal, it went from 0.8 to 1.9 N/m with the mesh and the thickness.", "The cut breaks 11.2 Pd–Se (2.62 Å) and 3.7 Pd–As (2.52 Å) bonds per nm², for the two new faces together.", "The slab is bare and stoichiometric. A learned potential (PET-OMat) chose its cut and starting positions, from which r²SCAN relaxed it. A reconstruction may have been missed, and no other thickness was tried."], "caution": "The crystal's structure or ground state is in some doubt; see the notes after the results.", "structure": {"cell": {"a": 6.142}, "sites": [["Pd", "4a", 0.2422, 0.2422, 0.2422], ["As", "4a", 0.6348, 0.6348, 0.6348], ["Se", "4a", 0.8628, 0.8628, 0.8628]], "relaxed_in": "r²SCAN", "starting_structure": "a measured one from the Crystallography Open Database", "slab": {"atoms": 36, "thickness_A": 13.0, "surface_cell": {"a": 6.14, "b": 8.69, "gamma": 90.0}}}, "values": {"surface_energy_J_per_m2": 0.76, "work_function_eV": 5.16, "tensile_surface_stress_averaged_over_directions_N_per_m": 0.9, "outer_atoms_move_out_from_slab_middle_A": {"Se": 0.0}}, "ground_state": {"method": "r²SCAN", "program": "dft", "energy_above_hull_meV_per_atom": 0, "magnetic_order": "none"}, "notes_on_the_results": {"notes": ["The remaining notes are on the crystal's structure and ground state.", "Learned potentials relaxed some other structures of this formula and put them higher, and DFT didn't calculate them, so one may still be lower."]}, "run_times": {"this_property": ["The learned potential PET-OMat, first guess at the structure, which DFT may not use (12 atoms): 8 s on 4 vCPUs (AMD EPYC).", "The learned potential PET-OMat, screening and relaxations of candidate slabs, 3 runs (at most 112 atoms): from 81 s (1 face) to 3.2 min (8 faces) on 16 vCPUs (AMD EPYC), summing to 6.6 min.", "r²SCAN relaxation in a fixed cell (24 atoms, 36 k-points, cell with vacuum, 5 steps): 3.5 min on 4 vCPUs (Intel Xeon Gold 6455B).", "r²SCAN single point, 2 runs: 85 s (12 atoms, 891 k-points) and 5.3 min (24 atoms, 81 k-points, cell with vacuum) on 4 vCPUs.", "r²SCAN relaxation in a fixed cell, 4 runs (cell with vacuum): from 84 s (36 atoms, 30 k-points, 4 steps) to 3.4 min (48 atoms, 18 k-points, 7 steps) on 16 vCPUs (AMD EPYC), summing to 9.6 min.", "r²SCAN single point, 5 runs: from 53 s (12 atoms, 945 k-points) to 2.6 min (48 atoms, 36 k-points, cell with vacuum) on 16 vCPUs (AMD EPYC), summing to 9.3 min.", "r²SCAN single point (12 atoms, 864 k-points): 1.8 min on 4 vCPUs (AMD EPYC).", "Together these used 7.6 vCPU-hours.", "These runs were for 5 cuts of its faces together."]}}